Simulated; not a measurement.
{"formula": "Zn3Al2Se6", "space_group": "R3", "property": "dielectric response", "method": {"name": "r²SCAN perturbation theory, at 0 K", "program": "dft", "known_error": "In our tests against measurements, in r²SCAN, electronic permittivities of main-group and closed-shell compounds were typically 4% too high (65 crystals), and static ones under 20 were 4% off (85, mostly measured at room temperature)."}, "notes": ["The indices and the reflectance, at normal incidence, hold well below the gap and above the vibrations, and the polarisability is by Clausius and Mossotti's relation. A single permittivity is a mean over directions, and the single index and the reflectance follow from the mean electronic permittivity. The principal indices are listed lowest first, and the birefringence is their spread.", "Tensors have x along a and y in the plane of a and b, and a Born tensor is that of the atom at its site's listed position, with a row for each direction of the field. An element's sites are numbered in the structure's order.", "The listed frequencies are harmonic, at Γ and transverse, with each degenerate set given once. Stability away from Γ wasn't calculated.", "The static permittivity is for a cell that keeps its shape, so it leaves out any part from a piezoelectric strain.", "The remaining notes are on the crystal's structure and ground state.", "The gap in r²SCAN is typically 20 to 30% too narrow, by our tests."], "caution": "Some of these results are doubtful; see the notes after them.", "values": {"static_permittivity": 8.79, "electronic_permittivity": 5.79, "ionic_permittivity": 3.0, "refractive_index": 2.41, "principal_refractive_indices": [2.397, 2.397, 2.426], "birefringence": 0.029, "reflectance_below_the_gap": 0.17, "electronic_polarisability_Å3_per_formula_unit": 38.7, "static_permittivity_tensor": [[8.59, 0, 0], [0, 8.59, 0], [0, 0, 9.19]], "electronic_permittivity_tensor": [[5.74, 0, 0], [0, 5.74, 0], [0, 0, 5.88]], "born_charges_e": [{"site": "Zn", "mean": 2.0, "tensor": [[2.0, -0.03, 0.24], [-0.04, 1.99, 0.03], [0.21, -0.21, 2.02]]}, {"site": "Al1", "mean": 2.52, "tensor": [[2.42, 0.47, 0], [-0.47, 2.42, 0], [0, 0, 2.73]]}, {"site": "Al2", "mean": 2.53, "tensor": [[2.45, -0.48, 0], [0.48, 2.45, 0], [0, 0, 2.68]]}, {"site": "Se1", "mean": -2.04, "tensor": [[-1.91, -0.01, 0], [0.01, -1.91, 0], [0, 0, -2.29]]}, {"site": "Se2", "mean": -2.07, "tensor": [[-2.0, 0.03, 0], [-0.03, -2.0, 0], [0, 0, -2.2]]}, {"site": "Se3", "mean": -1.72, "tensor": [[-2.0, -0.04, 0], [0.04, -2.0, 0], [0, 0, -1.16]]}, {"site": "Se4", "mean": -1.75, "tensor": [[-1.01, 0, -0.31], [-0.01, -2.29, -0.09], [-0.43, -0.02, -1.94]]}], "infrared_active_frequencies_cm-1": [60, 73, 80, 92, 93, 124, 128, 165, 174, 182, 188, 199, 201, 212, 236, 245, 330, 339, 351, 364], "permittivity_that_each_adds": [0.04, 0.19, 0.11, 0.0, 0.07, 0.06, 0.01, 0.11, 0.26, 0.32, 0.44, 0.07, 0.07, 0.0, 0.11, 0.17, 0.0, 0.6, 0.32, 0.04], "other_optical_frequencies_cm-1": [], "highest_polar_longitudinal_frequency_cm-1": 382}, "structure": {"cell": {"a": 6.871, "c": 19.322}, "sites": [["Zn", "9b", 0.0058, 0.3153, 0], ["Al", "3a", 0, 0, 0.1646], ["Al", "3a", 0, 0, 0.501], ["Se", "3a", 0, 0, 0.29], ["Se", "3a", 0, 0, 0.6267], ["Se", "3a", 0, 0, 0.9476], ["Se", "9b", 0.0031, 0.3348, 0.1273]], "relaxed_in": "r²SCAN", "starting_structure": "a calculated one, made by putting other elements into a structure from the Materials Project or the Crystallography Open Database and relaxing it with the learned potential PET-OMat"}, "ground_state": {"method": "r²SCAN", "program": "dft", "energy_above_hull_meV_per_atom": 21, "magnetic_order": "none"}, "notes_on_the_results": {"notes": ["The k-mesh may be coarse for the vibrations. It wasn't refined further, since a small error in their forces would change the static permittivity by under 4%.", "Of the 3.00 that the ions add to the mean permittivity, 0.60 comes from the vibration at 339 cm⁻¹ (kinetic energy 76% Al and 24% Se), 0.44 from that at 188 cm⁻¹ (73% Se and 27% Zn) and 0.32 from that at 182 cm⁻¹ (61% Zn and 38% Se). The lowest vibration that adds 0.1 or more is at 73 cm⁻¹ (51% Se and 47% Zn), and adds 0.19. The polar vibrations' mean frequency, weighted by what each adds and taken over inverse squares, is 159 cm⁻¹. That leaves out those under 73 cm⁻¹, which together add only 0.04.", "The lowest optical vibration's kinetic energy is 65% Se and 27% Zn, and the highest one's 88% Al and 11% Se."]}, "run_times": {"this_property": ["r²SCAN DFPT Γ-point phonons, permittivity and Born charges with their ground state (11 atoms, 4×4×4 k-mesh, further k-points of its own for the field's response): 62 s on 16 vCPUs (AMD EPYC)."]}}